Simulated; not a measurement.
{"formula": "La2Au2Zn", "space_group": "P4/mbm", "property": "optical response and colour of a metal", "method": {"name": "r²SCAN", "program": "dft", "known_error": "In our tests on 21 metals, its reflectance near 633 nm missed the measured one by 4 percentage points in the median, but by 19 to 28 in copper, TiN and AuAl₂, and in an earlier test by 38 in VN."}, "notes": ["The spectrum is that of independent particles, without local fields or spin–orbit coupling. The free electrons' damping isn't calculated, but taken as 0.1 eV. The transitions between bands are smeared by 0.1 eV, and their lifetimes, which would smooth peaks and dips, are left out.", "A reflectance is a flat surface's at normal incidence, and the colour is that of its mirror reflection in daylight. They and ε are means over polarisations. The film is free-standing and has that mean ε, and the sunlight is AM1.5G. The sphere is far smaller than the wavelength, and a value for a range is a mean over photon energy. The dip is the lowest clear local minimum from 390 to 750 nm, and its place is only rough.", "r²SCAN puts the filled d bands of Au too high, so any transitions from them begin too low, in a true metal by some tenths of an eV. r²SCAN misplaces the f levels of La, so the transitions from or to them are unreliable.", "The lowest plasmon is taken as the first energy at which ε₁ rises through zero with an ε₂ under 2, or under 5 if that zero is sharp. The strongest peak of energy loss can lie far higher. Over 8 eV ε₁ often grazes zero, so the plasmon can be many eV wide, and another zero could have counted. Its energy hasn't been tested against measurement."], "structure": {"cell": {"a": 8.032, "c": 4.009}, "sites": [["La", "4g", 0.1755, 0.6755, 0], ["Au", "4h", 0.3721, 0.8721, 0.5], ["Zn", "2b", 0, 0, 0.5]], "relaxed_in": "r²SCAN", "starting_structure": "a calculated one from the Alexandria database"}, "values": {"unscreened_plasma_energy_of_free_electrons_eV": 3.9, "least_unscreened_plasma_energy_over_polarisations_eV": 3.72, "polarisation_of_plasmon_and_onset": "along c", "lowest_plasmon_eV": 11.84, "interband_onset_eV": null, "reflectance_percent": {"450 nm": 37, "550 nm": 51, "633 nm": 61, "650 nm": 62}, "permittivity_at_633_nm": {"ε1": -6.8, "ε2": 10}, "dip_in_reflectance": {"wavelength_nm": 440, "reflectance_percent": 37}, "interband_ε2": {"0.5 eV": 90, "0.75 eV": 52, "1 eV": 40, "1.25 eV": 28, "1.5 eV": 16, "2 eV": 9.4, "3 eV": 8.4, "5 eV": 5.0}, "plasmonic_quality_−ε1/ε2_at_633_nm": 0.68, "colour_CIELAB": {"L*": 77, "a*": 4, "b*": 14, "C*": 15}, "sunlight_absorbed_by_an_opaque_piece_percent": 37, "daylight_through_a_10_nm_film_percent": 43, "width_of_hyperbolic_range_eV": 0.0, "absorption_of_a_small_sphere_in_water_um2_per_um3": {"400 to 700 nm": 27, "700 to 1350 nm": 5.1}, "mean_interband_ε2_from_800_to_2500_nm": 41}, "ground_state": {"method": "r²SCAN", "program": "dft", "energy_above_hull_meV_per_atom": 84, "magnetic_order": "none"}, "notes_on_the_results": {"notes": ["The free electrons' plasma energy is 3.90 eV (3.7 across c and 4.3 along c). The plasmon is given for light polarised along c, where the crystal conducts best. That polarisation's ε₁ first rises through zero at 2.62 eV, but with an ε₂ of 4.8 that is too damped to count as a plasmon. With such a loss a zero counts only if its width is under a fifth of its energy, and this one's width is 0.72 eV. The lowest zero that is sharp, or has little loss, is the plasmon at 11.84 eV.", "Up to 8 eV, the mean ε₂ of the transitions between bands has a local peak of 11 at 3.6 eV. For light polarised along c, the ε₂ of the transitions between bands is already over 1 at 0.3 eV, the lowest energy that is looked at, so no onset is given. A clear window, in which it stays under 1 just above the plasmon, is looked for only where the plasmon lies under 5 eV.", "At 633 nm, by axis, ε is −5.6 + 11i across c and −9.1 + 8.2i along c. Depending on the polarisation, it reflects 57% across c and 68% along c, a contrast of 11 points.", "The absorption of a small sphere of it in water has no strong, clear peak between 0.5 and 5 eV, but rises to 83 μm² per μm³ by 5 eV. The sphere's plasmon needs ε₁ near −3.5 and a small ε₂.", "From 2.63 eV to 3.55 eV, ε₁ is negative for one polarisation and positive for another, and that is the widest of several such stretches. But to count as hyperbolic it has to be larger in size than ε₂ in both, and no such range is 0.05 eV wide. Within that stretch it comes nearest at 2.68 eV, where ε is −1.4 + 9.3i across c and 0.75 + 4.9i along c."]}, "run_times": {"this_property": ["r²SCAN single point with independent-particle optics (10 atoms, 224 k-points, 112-point k-mesh for the optics, 197 bands, k·p interpolation between the k-points): 3.4 min on 4 vCPUs (Intel Xeon)."]}}